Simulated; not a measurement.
{"formula": "LaEuH5", "space_group": "I4_1md", "property": "band gap", "method": {"name": "HSE06, without phonons or spin–orbit coupling", "program": "dft", "known_error": "In our tests HSE06 and r²SCAN disagreed on which magnets are half-metals, as on Co₂MnSi and Co₂FeSi, and we have no test of one spin's gap against measurement."}, "notes": ["The run keeps the crystal's symmetry, so it could miss a gap that needs orbitals or charges to order.", "HSE06 exaggerates a metal's splitting of the spins, and can make a half-metal of one that really has no such gap, or no moments.", "The remaining notes are on the crystal's structure and ground state.", "r²SCAN can make the volume of a compound of divalent Eu 5% too small.", "r²SCAN can choose the wrong magnetic order in a metal."], "caution": "The crystal's structure or ground state is in some doubt; see the notes after the results.", "values": {"band_gap_eV": 0.0, "gap_of_one_spin_eV": 2.06}, "structure": {"cell": {"a": 5.611, "c": 11.052}, "sites": [["La", "4a", 0, 0, 0], ["Eu", "4a", 0, 0, 0.4732], ["H", "4a", 0, 0, 0.2314], ["H", "16c", 0.2197, 0.2479, 0.8612]], "relaxed_in": "r²SCAN", "starting_structure": "a calculated one, made by putting other elements into a structure from the Materials Project or the Crystallography Open Database and relaxing it with the learned potential PET-OMat"}, "ground_state": {"method": "r²SCAN", "program": "dft", "energy_above_hull_meV_per_atom": 0, "band_gap_eV": 0.0, "magnetic_order": "ferromagnetic"}, "notes_on_the_results": {"notes": ["The bands touch, cross or nearly do, so any gap is under 0.05 eV.", "The band edges aren't followed once the gap has closed, so how far the bands overlap or have crossed is unknown.", "It is a half-metal in HSE06: the minority spin has a gap of 2.06 eV, with the Fermi level about 1.8 eV above the gap's lower edge.", "In r²SCAN it isn't a half-metal.", "The remaining notes are on the crystal's structure and ground state.", "r²SCAN puts europium's filled 4f states too high, which often closes a gap, and then makes its magnetic order unreliable. In that functional the crystal's electrons nearly fill whole bands, so the real one may well be a semiconductor."]}, "run_times": {"this_property": ["HSE06 single point with band energies, 2 runs (14 atoms, 5×5×5 k-mesh, bands at 9 k-points, spin-polarised): 54 to 68 s each on 16 vCPUs (AMD EPYC).", "PBEsol+U single point, 2 runs (14 atoms, 16 k-points, spin-polarised): 10 to 11 s each on 4 vCPUs (Intel Xeon).", "PBEsol+U search for the lowest filling of the orbitals (14 atoms, 16 k-points, spin-polarised, light settings): 9 s on 4 vCPUs (Intel Xeon).", "Together these used 35 vCPU-minutes."]}}